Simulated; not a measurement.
{"formula": "LaAu3Sc4O12", "space_group": "Im-3", "property": "quasiparticle band gap", "method": {"name": "G₀W₀ from r²SCAN, without phonons or spin–orbit coupling, but for the values that name the coupling", "program": "dft", "known_error": "In our tests on 25 oxides such as SnO₂, CaO and LaAlO₃, G₀W₀ from r²SCAN missed 12 measured band gaps by 0.4 eV on average, either way, and lay 0.3 above 13 edges of absorption."}, "notes": ["For the gap with spin–orbit coupling, each band edge is moved as the coupling moves it in r²SCAN.", "Excitons absorb light below this gap: by some tens of meV in a covalent semiconductor, by up to several tenths of an eV in an oxide, and by 1 to 4 eV where molecular ions or separate groups, such as NO₂⁻ or VO₄³⁻, hold them.", "The DFT code gives the quasiparticle levels, and our own scripts extrapolate them in plane waves and k-points and interpolate them onto a denser mesh of k-points.", "Coordinates of k are in the reciprocal axes of the conventional cell."], "structure": {"cell": {"a": 7.845}, "sites": [["La", "2a", 0, 0, 0], ["Au", "6b", 0, 0.5, 0.5], ["Sc", "8c", 0.25, 0.25, 0.25], ["O", "24g", 0, 0.1654, 0.3018]], "relaxed_in": "r²SCAN", "starting_structure": "a calculated one from the Alexandria database"}, "values": {"band_gap_eV": 3.78, "gap_type": "indirect", "valence_top_at": "near k = (0.44, 0.11, 0)", "conduction_bottom_at": "Γ", "least_direct_gap_eV": 3.93, "least_direct_gap_at": "near k = (0.33, 0, 0)", "numerical_error_eV": 0.06, "quasiparticle_weight_at_valence_top": 0.76, "quasiparticle_weight_at_conduction_bottom": 0.78, "gap_between_the_same_states_in_r²SCAN_eV": 2.22, "gap_between_the_same_states_with_bare_exchange_eV": 11.7, "band_gap_with_spin_orbit_eV": 3.77, "least_direct_gap_with_spin_orbit_eV": 3.94}, "ground_state": {"method": "r²SCAN", "program": "dft", "energy_above_hull_meV_per_atom": 0, "band_gap_eV": 2.22, "band_gap_with_spin_orbit_eV": 2.21, "magnetic_order": "none"}, "notes_on_the_results": {"notes": ["On 32 k-points, with the screening and the empty bands cut off at 100 eV, G₀W₀'s gap is an unconverged 3.67 eV. Extrapolating the mesh, from 8 and 32 points, changes that by 0.00 eV. Extrapolating the basis, by runs with harder PAW files and cutoffs of up to 260 eV on a coarser mesh, and by a remainder that is fitted to higher cutoffs in small cells, changes it by +0.11 eV. An edge lies between the mesh's points, where the correction is interpolated. The numerical error is about ±0.06 eV, mostly from the basis.", "Spin–orbit coupling changes r²SCAN's gap by under 0.02 eV."]}, "run_times": {"this_property": ["G₀W₀@r²SCAN quasiparticle energies with their ground state, 4 runs (20 atoms): from 18 s (2 k-points, 640 bands, 100 eV screening cutoff) to 69 s (2 k-points, 1,254 bands, 165 eV screening cutoff) on 4 vCPUs (Intel Xeon), summing to 2.5 min.", "G₀W₀@r²SCAN quasiparticle energies with their ground state, 2 runs (20 atoms): 19 s (32 k-points, 640 bands, 100 eV screening cutoff) and 36 s (2 k-points, 2,390 bands, 260 eV screening cutoff) on 16 vCPUs (AMD EPYC).", "r²SCAN single point with band energies, 2 runs (20 atoms, 32 k-points, bands at 3 k-points): 13 s each on 4 vCPUs (Intel Xeon).", "r²SCAN+SOC single point with band energies (20 atoms, 32 k-points, with a search for the band edges over many further k-points): 8 s on 16 vCPUs (AMD EPYC).", "Together these used 29 vCPU-minutes."]}}